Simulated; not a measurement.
{"formula": "Sr6Ge2ON", "space_group": "P2_1/c", "property": "orbital make-up of the electronic states", "method": {"name": "r²SCAN+rVV10, with Löwdin's projections of the states", "program": "our DFT code", "known_error": "In our tests on 61 crystals, our DFT code and VASP agreed within 0.05 eV on a centre and 1 point on a share nine times in ten, but another choice of orbitals often changes a share by 10 to 60% of itself, and typically moves a centre by 0.1 eV, or by 0.3 for an early metal's d and 0.7 for a metal's p."}, "notes": ["Our DFT code projects the states on free atoms' orbitals, made orthogonal by Löwdin's method, and our own script averages over energy, so counts and shares are approximate.", "A shell's centre is the mean energy of the middle 80% of its filled states, over all its element's atoms, and its marks are the means around their 10% and 90% points. Its count includes its share of the bonds, so a formally empty shell has one too.", "What a shell has below the lowest energy that is counted, as in the 2s bands of N, O and F, is left out, so its count can be short.", "Energies are from the Fermi level, and states are counted down to −12 eV, or −17 for Ge 4s. A shell may have gaps between its marks, so its centre is a mean and needn't be a level. Weight in a distant band can pull a mark far out, and the centre too.", "Densities of states are of both spins, and are converged to about 5%, except beside narrow peaks and in dips. Those at the Fermi level are averaged over about 0.1 eV, so beside a steep edge they take in its tail.", "The rest of the states lies in shells that aren't named, such as most elements' outer s, or in no orbital, as between the atoms. Most metals' empty p shells aren't projected on, so their neighbours' counts and shares take in part of that weight.", "The empty d shell of Sr is projected on for the shares, and not for the counts.", "The d shell of Sr is wide enough to take in part of the neighbours' states, so its weight at the Fermi level can be too high."], "values": {"filled_shells": {"Ge 4s": {"electrons_per_atom": 1.7, "centre_eV": -6.91, "lower_mark_eV": -7.1, "upper_mark_eV": -6.6}, "Ge 4p": {"electrons_per_atom": 4.2, "centre_eV": -0.58, "lower_mark_eV": -1.4, "upper_mark_eV": -0.1}, "O 2p": {"electrons_per_atom": 5.4, "centre_eV": -3.32, "lower_mark_eV": -3.4, "upper_mark_eV": -2.5}, "N 2p": {"electrons_per_atom": 4.9, "centre_eV": -1.03, "lower_mark_eV": -1.6, "upper_mark_eV": -0.6}}, "states_at_the_fermi_level_per_eV_per_atom": 0.59, "mean_states_per_eV_per_atom_in_ranges_from_the_fermi_level": {"−1.5 to 0 eV": 1.04, "−0.3 to 0 eV": 1.15, "0 to 0.3 eV": 0.29, "0 to 1.5 eV": 0.072}, "shares_at_the_fermi_level_percent": {"Ge 4p": 59, "Sr 4d": 35, "N 2p": 2, "the rest": 3}, "states_at_the_fermi_level_per_eV_per_atom_of_its_element": {"Sr 4d": 0.35, "Ge 4s": 0.005, "Ge 4p": 1.75, "O 2p": 0.022, "N 2p": 0.099}}, "structure": {"cell": {"a": 7.181, "b": 7.164, "c": 12.415, "beta": 125.34}, "sites": [["Sr", "4e", 0.209, 0.0017, 0.2516], ["Sr", "4e", 0.2624, 0.7379, 0.0216], ["Sr", "4e", 0.2842, 0.2406, 0.0217], ["Ge", "4e", 0.2518, 0.0062, 0.75], ["O", "2a", 0, 0, 0], ["N", "2d", 0.5, 0, 0.5]], "relaxed_in": "r²SCAN+rVV10", "starting_structure": "a calculated one from the Alexandria database"}, "ground_state": {"method": "r²SCAN+rVV10", "program": "our DFT code", "energy_above_hull_meV_per_atom": 4, "magnetic_order": "none"}, "notes_on_the_results": {"notes": ["Within 1.5 eV of the Fermi level the density of states, per eV and atom and averaged over about 0.1 eV, is highest (1.57) at −1.20 eV. It stays above half of that from −1.38 to −1.02 eV. Unaveraged, it is under 0.002, as in a gap or a very light band, from about +0.63 to +1.23 eV."]}, "run_times": {"this_property": ["Our DFT code, r²SCAN+rVV10 single point with density of states, 2 runs (20 atoms, 100 k-points, 567-point k-mesh for the density of states): 58 to 68 s each on 16 vCPUs (AMD EPYC).", "Of these, the runs added for the analysis of the shells (methods run: r²SCAN+rVV10) used 15 vCPU-minutes.", "Of these, the runs added for the analysis of the Fermi level (methods run: r²SCAN+rVV10) used 18 vCPU-minutes.", "A calculation may also rest on runs that weren't added for it."]}}